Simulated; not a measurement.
{"formula": "MgFe2O4", "space_group": "Imma", "property": "the elastic constants, and the bulk, shear and Young's moduli", "method": {"name": "small strains, starting from the crystal as relaxed in BLYP", "program": "our DFT code", "run_in": "BLYP", "as_run": ["Our DFT code strained the relaxed crystal, in BLYP."], "by_quantity": ["elastic constant C₁₁, elastic constant C₁₂, elastic constant C₁₃, elastic constant C₃₃, elastic constant C₄₄, elastic constant C₆₆: BLYP; in the model cell's axes, which needn't be the real crystal's"], "in_general": "The cell is strained slightly along each independent direction, its atoms are relaxed, and the elastic constants are read from the stresses, in the ground state's own method and magnetic order. The moduli are Hill's means for a dense polycrystal at 0 K. They say how a perfect crystal gives at first, and nothing of when it yields or breaks. Our DFT code, VASP or ABINIT gives the forces and stresses, and our own scripts fit the constants to them. Outside our DFT code they also relax the atoms, and they correct VASP's stress for its cutoff.", "caveats": ["The ground state's runs didn't search the filling of the open d or f shell, so a state of lower energy, perhaps with a gap, may have been missed.", "The real crystal is a cubic spinel that is mostly inverse, with Mg and Fe mixed on the octahedral sites. This is an ordered model of the wholly inverse one, in Imma, whose a and b axes lie at 45° to the cube's."]}, "notes": ["Our DFT code strained the relaxed crystal, in BLYP."], "values": {"bulk_modulus_in_GPa": 148, "shear_modulus_in_GPa": 70, "Young's_modulus_in_GPa": 183}, "structure": {"cell": {"a": 5.978, "b": 6.046, "c": 8.407}, "sites": [["Mg", "4a", 0, 0, 0], ["Fe", "4c", 0.25, 0.25, 0.25], ["Fe", "4e", 0, 0.25, 0.6208], ["O", "8h", 0, 0.0104, 0.2509], ["O", "8i", 0.241, 0.25, 0.0144]], "relaxed_in": "BLYP", "starting_structure": "a guess, made by putting its elements into the structure of NiFe2O4 from the Materials Project"}, "notes_on_the_results": {"notes": ["Elastic constants in GPa (atoms relaxed under strains of about 2%, x along a and y in the plane of a and b): C₁₁ = 242, C₁₂ = 83.5, C₁₃ = 103, C₂₂ = 258, C₂₃ = 123, C₃₃ = 219, C₄₄ = 88.8, C₅₅ = 86.6, C₆₆ = 51.4.", "A polycrystal, by Hill's mean: bulk modulus 148 GPa, shear modulus 70.5 GPa, Young's modulus 183 GPa, Poisson's ratio 0.30."]}, "run_times": {"this_calculation": ["Our DFT code, BLYP relaxation in a fixed cell for the elastic constants, 7 runs (14 atoms, 12×12×12 k-mesh, spin-polarised): from 2.0 min (3 steps) to 7.8 min (5 steps) on 16 vCPUs, summing to 33 min."]}}